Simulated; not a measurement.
{"formula": "Tl4CdI6", "space_group": "P4/mnc", "property": "infrared spectrum", "method": {"name": "r²SCAN+rVV10, from the harmonic vibrations at Γ and the Born charges, with the response to a field in r²SCAN", "program": "dft", "known_error": "In our tests of r²SCAN on 200 measured infrared and Raman lines of 41 crystals, half of the frequencies were within 1.6% and nine in ten within 7%, soft ones worst, but no intensity was compared with a measurement."}, "notes": ["By symmetry, the optical modes are 4A1g + 4B1g + 3B2g + 7Eg, seen in Raman spectra alone; 4A2u + 10Eu, seen in infrared spectra alone; and 4A1u + 5A2g + 3B1u + 2B2u, seen in neither.", "Only a few kinds of bond are examined in naming a mode's motion, so it may also stretch others.", "The lines are at their harmonic, transverse frequencies. Stability away from Γ wasn't calculated. Intensities are areas, averaged over directions and for a mole of the formula as it's written. A relative one has the largest as 100, and is null where symmetry forbids the line. Brackets give the direction of the field that is absorbed. Only the main shares of the kinetic energy are given.", "The values leave out spin–orbit coupling.", "The remaining notes are on the crystal's structure and ground state.", "Without spin–orbit coupling, the gap in r²SCAN+rVV10 of a halide of Tl or Pb is typically about 10% too narrow.", "With spin–orbit coupling a gap in r²SCAN+rVV10 is usually too narrow, so it needn't be nearer the real one than the gap without."], "caution": "Some of these results are doubtful; see the notes after them.", "values": {"infrared_active_lines": 14, "strongest_line_cm-1": 42, "its_intensity_km_per_mol": 197, "total_intensity_km_per_mol": 958, "highest_polar_longitudinal_frequency_cm-1": 160, "lines": [{"frequency_cm-1": 19, "symmetry": "Eg", "relative_intensity": null, "raman_active": true, "kinetic_energy": "Tl 88%"}, {"frequency_cm-1": 26, "symmetry": "Eu (⊥ c)", "relative_intensity": 0, "raman_active": false, "kinetic_energy": "Tl 82%"}, {"frequency_cm-1": 28, "symmetry": "B1g", "relative_intensity": null, "raman_active": true, "kinetic_energy": "Tl 93%"}, {"frequency_cm-1": 28, "symmetry": "B1u", "relative_intensity": null, "raman_active": false, "kinetic_energy": "Tl 99%"}, {"frequency_cm-1": 30, "symmetry": "Eg", "relative_intensity": null, "raman_active": true, "kinetic_energy": "Tl 95%"}, {"frequency_cm-1": 33, "symmetry": "Eu (⊥ c)", "relative_intensity": 10, "raman_active": false, "kinetic_energy": "Tl 61%, Cd 36%"}, {"frequency_cm-1": 35, "symmetry": "A1g", "relative_intensity": null, "raman_active": true, "kinetic_energy": "Tl 69%, I 31%"}, {"frequency_cm-1": 35, "symmetry": "B1g", "relative_intensity": null, "raman_active": true, "kinetic_energy": "Tl 95%"}, {"frequency_cm-1": 36, "symmetry": "Eg", "relative_intensity": null, "raman_active": true, "kinetic_energy": "Tl 96%"}, {"frequency_cm-1": 37, "symmetry": "A2g", "relative_intensity": null, "raman_active": false, "kinetic_energy": "Tl 88%"}, {"frequency_cm-1": 37, "symmetry": "A2u (∥ c)", "relative_intensity": 22, "raman_active": false, "kinetic_energy": "Tl 56%, I 28%, Cd 16%"}, {"frequency_cm-1": 39, "symmetry": "B2u", "relative_intensity": null, "raman_active": false, "kinetic_energy": "Tl 72%, I 28%"}, {"frequency_cm-1": 39, "symmetry": "B1u", "relative_intensity": null, "raman_active": false, "kinetic_energy": "Tl 99%"}, {"frequency_cm-1": 42, "symmetry": "Eu (⊥ c)", "relative_intensity": 100, "raman_active": false, "kinetic_energy": "I 49%, Tl 34%, Cd 16%"}, {"frequency_cm-1": 43, "symmetry": "A1u", "relative_intensity": null, "raman_active": false, "kinetic_energy": "I 41%, Tl 39%, Cd 20%"}, {"frequency_cm-1": 47, "symmetry": "A1u", "relative_intensity": null, "raman_active": false, "kinetic_energy": "Tl 59%, I 28%"}, {"frequency_cm-1": 48, "symmetry": "A2u (∥ c)", "relative_intensity": 31, "raman_active": false, "kinetic_energy": "Tl 88%"}, {"frequency_cm-1": 49, "symmetry": "B2g", "relative_intensity": null, "raman_active": true, "kinetic_energy": "Tl 69%, I 31%"}, {"frequency_cm-1": 49, "symmetry": "Eu (⊥ c)", "relative_intensity": 88, "raman_active": false, "kinetic_energy": "I 54%, Tl 26%, Cd 21%", "motion": "shifts CdI₆ groups"}, {"frequency_cm-1": 54, "symmetry": "Eg", "relative_intensity": null, "raman_active": true, "kinetic_energy": "I 93%", "motion": "turns CdI₆ groups"}, {"frequency_cm-1": 58, "symmetry": "Eu (⊥ c)", "relative_intensity": 75, "raman_active": false, "kinetic_energy": "I 66%, Cd 19%", "motion": "bends CdI₆ groups"}, {"frequency_cm-1": 59, "symmetry": "A2g", "relative_intensity": null, "raman_active": false, "kinetic_energy": "Tl 98%"}, {"frequency_cm-1": 62, "symmetry": "A1g", "relative_intensity": null, "raman_active": true, "kinetic_energy": "I 97%", "motion": "stretches Cd–I antisymmetrically"}, {"frequency_cm-1": 62, "symmetry": "Eu (⊥ c)", "relative_intensity": 20, "raman_active": false, "kinetic_energy": "I 79%, Cd 17%", "motion": "bends CdI₆ groups"}, {"frequency_cm-1": 63, "symmetry": "Eg", "relative_intensity": null, "raman_active": true, "kinetic_energy": "I 94%", "motion": "turns CdI₆ groups"}, {"frequency_cm-1": 63, "symmetry": "B1g", "relative_intensity": null, "raman_active": true, "kinetic_energy": "I 99%", "motion": "stretches Cd–I antisymmetrically"}, {"frequency_cm-1": 63, "symmetry": "B2u", "relative_intensity": null, "raman_active": false, "kinetic_energy": "I 72%, Tl 28%", "motion": "bends CdI₆ groups"}, {"frequency_cm-1": 65, "symmetry": "A1g", "relative_intensity": null, "raman_active": true, "kinetic_energy": "I 72%, Tl 28%", "motion": "turns CdI₆ groups"}, {"frequency_cm-1": 66, "symmetry": "A2u (∥ c)", "relative_intensity": 73, "raman_active": false, "kinetic_energy": "I 80%", "motion": "bends CdI₆ groups"}, {"frequency_cm-1": 66, "symmetry": "Eu (⊥ c)", "relative_intensity": 16, "raman_active": false, "kinetic_energy": "I 59%, Cd 24%, Tl 18%", "motion": "bends CdI₆ groups"}, {"frequency_cm-1": 67, "symmetry": "B2g", "relative_intensity": null, "raman_active": true, "kinetic_energy": "I 81%, Tl 19%", "motion": "stretches Cd–I antisymmetrically"}, {"frequency_cm-1": 67, "symmetry": "B1g", "relative_intensity": null, "raman_active": true, "kinetic_energy": "I 88%", "motion": "bends CdI₆ groups"}, {"frequency_cm-1": 67, "symmetry": "A2g", "relative_intensity": null, "raman_active": false, "kinetic_energy": "I 99%", "motion": "turns CdI₆ groups"}, {"frequency_cm-1": 68, "symmetry": "B1u", "relative_intensity": null, "raman_active": false, "kinetic_energy": "I 99%", "motion": "bends CdI₆ groups"}, {"frequency_cm-1": 70, "symmetry": "Eg", "relative_intensity": null, "raman_active": true, "kinetic_energy": "I 94%", "motion": "bends CdI₆ groups"}, {"frequency_cm-1": 72, "symmetry": "Eu (⊥ c)", "relative_intensity": 13, "raman_active": false, "kinetic_energy": "I 82%, Cd 17%"}, {"frequency_cm-1": 80, "symmetry": "A2g", "relative_intensity": null, "raman_active": false, "kinetic_energy": "I 88%", "motion": "stretches Cd–I"}, {"frequency_cm-1": 80, "symmetry": "Eg", "relative_intensity": null, "raman_active": true, "kinetic_energy": "I 97%", "motion": "bends CdI₆ groups"}, {"frequency_cm-1": 81, "symmetry": "A1u", "relative_intensity": null, "raman_active": false, "kinetic_energy": "I 96%", "motion": "bends CdI₆ groups"}, {"frequency_cm-1": 81, "symmetry": "Eu (⊥ c)", "relative_intensity": 3, "raman_active": false, "kinetic_energy": "I 67%, Cd 24%", "motion": "stretches Cd–I antisymmetrically"}, {"frequency_cm-1": 85, "symmetry": "B2g", "relative_intensity": null, "raman_active": true, "kinetic_energy": "I 88%", "motion": "bends CdI₆ groups"}, {"frequency_cm-1": 90, "symmetry": "Eu (⊥ c)", "relative_intensity": 2, "raman_active": false, "kinetic_energy": "I 86%"}, {"frequency_cm-1": 109, "symmetry": "A2g", "relative_intensity": null, "raman_active": false, "kinetic_energy": "I 99%", "motion": "stretches Cd–I"}, {"frequency_cm-1": 112, "symmetry": "A1g", "relative_intensity": null, "raman_active": true, "kinetic_energy": "I 100%", "motion": "stretches Cd–I"}, {"frequency_cm-1": 155, "symmetry": "A2u (∥ c)", "relative_intensity": 33, "raman_active": false, "kinetic_energy": "Cd 64%, I 35%", "motion": "stretches Cd–I antisymmetrically"}, {"frequency_cm-1": 155, "symmetry": "A1u", "relative_intensity": null, "raman_active": false, "kinetic_energy": "Cd 64%, I 36%", "motion": "stretches Cd–I antisymmetrically"}]}, "structure": {"cell": {"a": 9.102, "c": 9.706}, "sites": [["Tl", "8g", 0.1457, 0.6457, 0.25], ["Cd", "2a", 0, 0, 0], ["I", "4e", 0, 0, 0.2933], ["I", "8h", 0.1417, 0.3122, 0]], "relaxed_in": "r²SCAN+rVV10", "starting_structure": "a measured one from the Crystallography Open Database"}, "ground_state": {"method": "r²SCAN+rVV10", "program": "dft", "energy_above_hull_meV_per_atom": 0, "magnetic_order": "none"}, "notes_on_the_results": {"notes": ["The second strongest line, at 49 cm⁻¹, is 88% as strong as the strongest, so a small error could make them change places.", "The Born charges, as means over directions and each element's atoms, are 2.17 for Tl, 2.62 for Cd and −1.88 for I. A line's dipole needn't follow from the mean Born charges, since their principal values run from 1.88 to 2.70 for Tl and from −2.15 to −1.27 for I.", "The lowest vibration at Γ, at 19 cm⁻¹, is too near zero to tell whether the crystal would distort.", "The remaining notes are on the crystal's structure and ground state.", "The ground state's band edges weren't searched for again with spin–orbit coupling, so its gap with that may be too wide."]}, "run_times": {"this_property": ["r²SCAN+rVV10 finite-difference Γ-point phonons with their ground state (22 atoms, 3×3×3 k-mesh): 2.5 min on 16 vCPUs (AMD EPYC).", "r²SCAN DFPT permittivity and Born charges with their ground state (22 atoms, 3×3×3 k-mesh, further k-points of its own for the field's response): 59 s on 16 vCPUs (AMD EPYC).", "Together these used 56 vCPU-minutes."]}}